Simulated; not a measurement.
{"formula": "MgTiNiIr", "space_group": "F-43m", "property": "Bader charges", "method": {"name": "r²SCAN, with Bader's analysis of the density", "program": "our DFT code", "known_error": "In our tests on over 100 crystals, our DFT code's and VASP's mean charges of an element differed by 0.01 e in the median, and by about 0.3 e at most, in perchlorates, where our DFT code's match a calculation with all the electrons."}, "notes": ["A Bader charge is not an oxidation state: in a salt it's usually smaller, and in an alloy it also counts how the atoms share the space.", "Our own script averages the atoms' charges, and gives any maximum of the density on a bond between two like atoms of a non-metal or metalloid to those atoms.", "Electrons between the atoms, as in an electride, count as an atom's unless the density has a maximum there.", "The values leave out spin–orbit coupling."], "caution": "The crystal's structure or ground state is in some doubt; see the notes after the results.", "values": {"mean_charges_e": {"Mg": 1.6, "Ti": 1.5, "Ni": -0.78, "Ir": -2.31}, "mean_basin_volumes_Å3": {"Mg": 4.8, "Ti": 9.4, "Ni": 15.9, "Ir": 26.1}}, "structure": {"cell": {"a": 6.086}, "sites": [["Mg", "4a", 0, 0, 0], ["Ti", "4b", 0.5, 0.5, 0.5], ["Ni", "4c", 0.25, 0.25, 0.25], ["Ir", "4d", 0.75, 0.75, 0.75]], "relaxed_in": "r²SCAN", "starting_structure": "a calculated one from the Alexandria database"}, "ground_state": {"method": "r²SCAN", "program": "our DFT code", "energy_above_hull_meV_per_atom": 36, "magnetic_order": "ferromagnetic", "kind_of_order_is_decided_in_this_method": false}, "notes_on_the_results": {"notes": ["The remaining notes are on the crystal's structure and ground state.", "The magnetic order is undecided, since the lowest states are too close to rank with confidence. DFT often gives a metal weak moments that the real one lacks, so this one's may not be real."]}, "run_times": {"this_property": ["Our DFT code, r²SCAN single point with Bader charges (4 atoms, 16×16×16 k-mesh, spin-polarised): 78 s on 4 vCPUs (AMD EPYC)."]}}